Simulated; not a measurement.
{"material": "TiAl(101) on Ti-ended Ti₃SiC₂(0001) (312 MAX structure)", "family": "metal films on ceramics with which they would react", "design": {"metal": "TiAl(101)", "substrate": "Ti3SiC2(0001):Ti"}, "interface": "TiAl(101) on Ti-ended Ti₃SiC₂(0001) (312 MAX structure)", "metal_structure": "L1₀", "model": "A clean film on a clean face, at 0 K. It is strained to a common cell with at least six of its atoms to a layer, and never to a smaller one or a multiple of that, even where the two lattices match, so it usually meets the face at many different sites. The work of adhesion is the work to part them, or twice the metal's surface energy if that is less. The contact angle follows from it by the Young–Dupré equation.", "method": "r²SCAN+rVV10 with PAW at 450 eV, in the DFT code. The learned potential PET-MAD searched for the face's reconstruction and the film's placing, and DFT relaxed the lowest that it found, with the ceramic's lower half held and the film's outer layers rigid. There is no dipole correction. Each material's crystal and surface energy, and an insulator's band edges, were calculated once beforehand, and aren't among this design's timed runs.", "check_against_measurements": {"summary": "This method failed its check. On 45 pairs that would react, changes in the work of adhesion were 1.3 J/m² from those of liquid drops, mostly read at second hand, where 0.45 was allowed and predicting none gives 0.94. Under half of the large changes had the right sign. The drops' works were divided by 0.78, for temperature. A real drop lies on the products of its reaction, while this film lies on the unreacted crystal. The angle was not scored, and the height and any barrier are unchecked.", "properties": {}}, "warnings": ["This face's ending names its highest atoms, or an ionic crystal's highest cation, which needn't make up its whole outer plane.", "The film is perfectly ordered, and none of its elements is let gather at a face. Its contact angle is only formal."], "work_of_adhesion_J_per_m2": 4.04, "work_to_part_J_per_m2": 4.04, "work_to_part_before_sides_relax_J_per_m2": 4.1, "work_to_part_by_PET_MAD_J_per_m2": 3.64, "given_back_as_sides_relax_J_per_m2": {"film": 0.03, "ceramic": 0.03}, "contact_angle_degrees": 14, "metal_surface_energy_J_per_m2": 2.05, "ceramic_surface_energy_mean_of_both_faces_J_per_m2": 3.21, "first_layer_above_highest_ceramic_atom_angstrom": 2.47, "first_layer_to_nearest_ceramic_atom": {"Al–Ti": {"least_angstrom": 2.78, "mean_angstrom": 2.8, "film_atoms": 6, "film_atoms_near_the_least": 6, "near_means_within_angstrom": 0.35}, "Al–C": {"least_angstrom": 3.54, "mean_angstrom": 3.63, "film_atoms": 6, "film_atoms_near_the_least": 6, "near_means_within_angstrom": 0.35}, "Al–Si": {"least_angstrom": 9.16, "mean_angstrom": 9.25, "film_atoms": 6, "film_atoms_near_the_least": 6, "near_means_within_angstrom": 0.35}, "Ti–Ti": {"least_angstrom": 2.64, "mean_angstrom": 2.75, "film_atoms": 6, "film_atoms_near_the_least": 6, "near_means_within_angstrom": 0.35}, "Ti–C": {"least_angstrom": 3.76, "mean_angstrom": 3.85, "film_atoms": 6, "film_atoms_near_the_least": 6, "near_means_within_angstrom": 0.35}, "Ti–Si": {"least_angstrom": 9.4, "mean_angstrom": 9.46, "film_atoms": 6, "film_atoms_near_the_least": 6, "near_means_within_angstrom": 0.35}}, "in_the_top_angstrom_of_a_cell_of_the_bare_face": "1 Ti", "area_angstrom2": 81.2, "film_principal_strains": [0.0344, -0.0551], "angle_as_laid_between_film_shortest_in_plane_bond_and_face_shortest_repeat_degrees": 30.0, "k_mesh": [5, 2, 1], "crystals": ["Ti₃SiC₂ is indexed in P63/mmc, with a = 3.062 Å, c = 17.650 Å, as DFT relaxed it. It started from the Crystallography Open Database's entry 9009647, which PET-MAD relaxed first.", "TiAl is indexed in P4/mmm, with a = 2.806 Å, c = 4.057 Å, as DFT relaxed it. It started from the Materials Project's entry mp-1953, which PET-MAD relaxed first."], "structure_relaxed_by_PET_MAD": {"cell_angstrom": [[4.592, -2.651, 0.0], [7.654, 13.257, 0.0], [0.0, 0.0, 36.245]], "elements": ["Ti", "Ti", "Ti", "Ti", "Ti", "Ti", "Ti", "Ti", "Ti", "Ti", "C", "C", "C", "C", "C", "C", "C", "C", "C", "C", "Ti", "Ti", "Ti", "Ti", "Ti", "Ti", "Ti", "Ti", "Ti", "Ti", "C", "C", "C", "C", "C", "C", "C", "C", "C", "C", "Ti", "Ti", "Ti", "Ti", "Ti", "Ti", "Ti", "Ti", "Ti", "Ti", "Si", "Si", "Si", "Si", "Si", "Si", "Si", "Si", "Si", "Si", "Ti", "Ti", "Ti", "Ti", "Ti", "Ti", "Ti", "Ti", "Ti", "Ti", "C", "C", "C", "C", "C", "C", "C", "C", "C", "C", "Ti", "Ti", "Ti", "Ti", "Ti", "Ti", "Ti", "Ti", "Ti", "Ti", "C", "C", "C", "C", "C", "C", "C", "C", "C", "C", "Ti", "Ti", "Ti", "Ti", "Ti", "Ti", "Ti", "Ti", "Ti", "Ti", "Si", "Si", "Si", "Si", "Si", "Si", "Si", "Si", "Si", "Si", "Ti", "Ti", "Ti", "Ti", "Ti", "Ti", "Al", "Al", "Al", "Al", "Al", "Al", "Ti", "Ti", "Ti", "Ti", "Ti", "Ti", "Al", "Al", "Al", "Al", "Al", "Al", "Ti", "Ti", "Ti", "Ti", "Ti", "Ti", "Al", "Al", "Al", "Al", "Al", "Al", "Ti", "Ti", "Ti", "Ti", "Ti", "Ti", "Al", "Al", "Al", "Al", "Al", "Al"], "positions_angstrom": [[7.68, 6.221, 21.279], [6.128, 8.824, 21.272], [6.134, 3.532, 21.279], [4.574, 6.146, 21.292], [4.583, 0.844, 21.217], [3.055, 3.516, 21.3], [10.701, 11.444, 21.259], [1.555, 0.906, 21.269], [9.191, 8.844, 21.317], [7.686, 11.521, 21.207], [9.206, 7.073, 20.192], [7.659, 9.724, 20.197], [7.656, 4.423, 20.206], [6.114, 7.062, 20.201], [6.119, 1.76, 20.192], [4.598, 4.394, 20.198], [4.592, -0.911, 20.176], [3.063, 1.765, 20.165], [10.71, 9.712, 20.162], [9.206, 12.383, 20.164], [6.126, 10.603, 18.888], [9.189, 10.593, 18.875], [4.595, 7.943, 18.901], [7.66, 7.952, 18.907], [3.064, 5.296, 18.909], [6.131, 5.302, 18.902], [1.539, 2.647, 18.876], [4.595, 2.646, 18.888], [7.66, 13.254, 18.872], [3.065, -0.008, 18.875], [7.655, 6.181, 17.603], [6.126, 8.83, 17.598], [6.128, 3.532, 17.599], [4.594, 6.182, 17.604], [4.597, 0.881, 17.582], [3.065, 3.533, 17.593], [10.718, 11.482, 17.579], [1.535, 0.88, 17.58], [9.185, 8.83, 17.591], [7.655, 11.481, 17.58], [9.183, 7.063, 16.492], [7.652, 9.713, 16.483], [7.656, 4.416, 16.494], [6.125, 7.066, 16.494], [6.128, 1.77, 16.484], [4.596, 4.42, 16.494], [4.595, -0.885, 16.475], [3.066, 1.768, 16.478], [10.716, 9.715, 16.477], [9.185, 12.369, 16.474], [6.114, 10.595, 14.454], [9.184, 10.597, 14.451], [4.593, 7.95, 14.458], [7.655, 7.945, 14.456], [3.068, 5.302, 14.456], [6.125, 5.3, 14.458], [1.538, 2.653, 14.452], [4.596, 2.662, 14.454], [-0.001, 0.002, 14.45], [3.058, -0.001, 14.45], [9.185, 7.07, 12.421], [7.654, 9.722, 12.421], [7.654, 4.419, 12.421], [6.123, 7.07, 12.421], [6.123, 1.768, 12.421], [4.592, 4.419, 12.421], [4.592, -0.884, 12.421], [3.062, 1.768, 12.421], [10.715, 9.722, 12.421], [1.531, -0.884, 12.421], [7.654, 6.186, 11.312], [6.123, 8.838, 11.312], [6.123, 3.535, 11.312], [4.592, 6.186, 11.312], [4.592, 0.884, 11.312], [3.061, 3.535, 11.312], [10.715, 11.489, 11.312], [1.531, 0.884, 11.312], [9.184, 8.838, 11.312], [7.654, 11.489, 11.312], [6.123, 10.605, 10.032], [9.185, 10.605, 10.032], [4.592, 7.954, 10.032], [7.654, 7.954, 10.032], [3.062, 5.303, 10.032], [6.123, 5.303, 10.032], [1.531, 2.651, 10.032], [4.592, 2.651, 10.032], [0.0, -0.0, 10.032], [3.062, -0.0, 10.032], [9.184, 7.07, 8.748], [7.654, 9.721, 8.748], [7.654, 4.419, 8.748], [6.123, 7.07, 8.748], [6.123, 1.767, 8.748], [4.592, 4.419, 8.748], [4.592, -0.884, 8.748], [3.062, 1.767, 8.748], [10.715, 9.721, 8.748], [9.184, 12.373, 8.748], [7.654, 6.186, 7.644], [6.123, 8.838, 7.644], [6.123, 3.535, 7.644], [4.592, 6.186, 7.644], [4.592, 0.884, 7.644], [3.061, 3.535, 7.644], [10.715, 11.489, 7.644], [1.53, 0.884, 7.644], [9.184, 8.838, 7.644], [7.654, 11.489, 7.644], [10.714, 7.952, 5.5], [9.183, 10.604, 5.5], [9.183, 5.301, 5.5], [7.652, 7.952, 5.5], [7.652, 2.65, 5.5], [6.121, 5.301, 5.5], [6.122, -0.002, 5.5], [4.591, 2.65, 5.5], [12.244, 10.604, 5.5], [3.06, -0.002, 5.5], [14.894, 18.69, 23.87], [12.429, 14.405, 23.86], [17.503, 23.21, 23.849], [17.27, 17.501, 23.876], [14.656, 12.975, 23.848], [19.754, 21.792, 23.854], [14.841, 15.865, 23.702], [12.256, 11.436, 23.684], [17.324, 20.3, 23.712], [12.487, 17.215, 23.715], [9.958, 12.784, 23.686], [15.09, 21.588, 23.699], [13.166, 15.674, 26.106], [10.618, 11.26, 26.096], [15.712, 20.085, 26.106], [15.462, 14.347, 26.1], [12.907, 9.923, 26.092], [18.015, 18.772, 26.107], [15.588, 17.217, 26.114], [13.035, 12.8, 26.1], [18.133, 21.64, 26.108], [13.286, 18.547, 26.115], [10.74, 14.125, 26.098], [15.845, 22.961, 26.108], [13.96, 17.047, 28.437], [11.408, 12.628, 28.437], [16.511, 21.466, 28.437], [16.256, 15.721, 28.437], [13.705, 11.302, 28.437], [18.807, 20.14, 28.437], [16.383, 18.594, 28.437], [13.832, 14.175, 28.437], [18.935, 23.012, 28.437], [14.087, 19.919, 28.437], [11.536, 15.5, 28.437], [16.638, 24.338, 28.437], [14.785, 18.477, 30.745], [12.234, 14.058, 30.745], [17.337, 22.896, 30.745], [17.082, 17.151, 30.745], [14.53, 12.732, 30.745], [19.633, 21.57, 30.745], [14.658, 15.605, 30.745], [12.106, 11.186, 30.745], [17.209, 20.024, 30.745], [12.362, 16.93, 30.745], [9.81, 12.512, 30.745], [14.913, 21.349, 30.745]]}, "structure_relaxed_by_DFT": {"cell_angstrom": [[4.592, -2.651, 0.0], [7.654, 13.257, 0.0], [0.0, 0.0, 36.245]], "elements": ["Ti", "Ti", "Ti", "Ti", "Ti", "Ti", "Ti", "Ti", "Ti", "Ti", "C", "C", "C", "C", "C", "C", "C", "C", "C", "C", "Ti", "Ti", "Ti", "Ti", "Ti", "Ti", "Ti", "Ti", "Ti", "Ti", "C", "C", "C", "C", "C", "C", "C", "C", "C", "C", "Ti", "Ti", "Ti", "Ti", "Ti", "Ti", "Ti", "Ti", "Ti", "Ti", "Si", "Si", "Si", "Si", "Si", "Si", "Si", "Si", "Si", "Si", "Ti", "Ti", "Ti", "Ti", "Ti", "Ti", "Ti", "Ti", "Ti", "Ti", "C", "C", "C", "C", "C", "C", "C", "C", "C", "C", "Ti", "Ti", "Ti", "Ti", "Ti", "Ti", "Ti", "Ti", "Ti", "Ti", "C", "C", "C", "C", "C", "C", "C", "C", "C", "C", "Ti", "Ti", "Ti", "Ti", "Ti", "Ti", "Ti", "Ti", "Ti", "Ti", "Si", "Si", "Si", "Si", "Si", "Si", "Si", "Si", "Si", "Si", "Ti", "Ti", "Ti", "Ti", "Ti", "Ti", "Al", "Al", "Al", "Al", "Al", "Al", "Ti", "Ti", "Ti", "Ti", "Ti", "Ti", "Al", "Al", "Al", "Al", "Al", "Al", "Ti", "Ti", "Ti", "Ti", "Ti", "Ti", "Al", "Al", "Al", "Al", "Al", "Al", "Ti", "Ti", "Ti", "Ti", "Ti", "Ti", "Al", "Al", "Al", "Al", "Al", "Al"], "positions_angstrom": [[7.654, 6.224, 21.228], [6.121, 8.829, 21.214], [6.133, 3.549, 21.223], [4.56, 6.16, 21.25], [4.584, 0.879, 21.194], [3.044, 3.531, 21.24], [10.696, 11.461, 21.235], [1.542, 0.914, 21.248], [9.169, 8.842, 21.262], [7.659, 11.512, 21.192], [9.187, 7.077, 20.162], [7.646, 9.73, 20.15], [7.646, 4.43, 20.157], [6.105, 7.072, 20.154], [6.112, 1.772, 20.143], [4.588, 4.415, 20.164], [4.584, -0.884, 20.155], [3.057, 1.772, 20.141], [10.704, 9.722, 20.144], [9.185, 12.382, 20.154], [6.118, 10.611, 18.852], [9.178, 10.605, 18.85], [4.583, 7.951, 18.859], [7.647, 7.961, 18.858], [3.053, 5.305, 18.86], [6.118, 5.312, 18.859], [1.527, 2.656, 18.847], [4.588, 2.654, 18.849], [7.65, 13.263, 18.852], [3.057, 0.001, 18.852], [7.647, 6.191, 17.585], [6.118, 8.84, 17.58], [6.118, 3.538, 17.58], [4.586, 6.19, 17.585], [4.588, 0.887, 17.574], [3.056, 3.54, 17.58], [10.71, 11.493, 17.58], [1.525, 0.886, 17.581], [9.178, 8.84, 17.583], [7.649, 11.492, 17.576], [9.178, 7.072, 16.481], [7.648, 9.723, 16.474], [7.647, 4.422, 16.48], [6.116, 7.074, 16.478], [6.12, 1.771, 16.472], [4.588, 4.424, 16.48], [4.587, -0.882, 16.473], [3.057, 1.77, 16.473], [10.711, 9.725, 16.474], [9.18, 12.375, 16.475], [6.118, 10.613, 14.442], [9.175, 10.606, 14.441], [4.582, 7.952, 14.443], [7.657, 7.947, 14.443], [3.068, 5.307, 14.442], [6.119, 5.31, 14.443], [1.524, 2.653, 14.441], [4.589, 2.653, 14.442], [0.001, -0.004, 14.442], [3.06, 0.008, 14.441], [9.185, 7.07, 12.421], [7.654, 9.722, 12.421], [7.654, 4.419, 12.421], [6.123, 7.07, 12.421], [6.123, 1.768, 12.421], [4.592, 4.419, 12.421], [4.592, -0.884, 12.421], [3.062, 1.768, 12.421], [10.715, 9.722, 12.421], [1.531, -0.884, 12.421], [7.654, 6.186, 11.312], [6.123, 8.838, 11.312], [6.123, 3.535, 11.312], [4.592, 6.186, 11.312], [4.592, 0.884, 11.312], [3.061, 3.535, 11.312], [10.715, 11.489, 11.312], [1.531, 0.884, 11.312], [9.184, 8.838, 11.312], [7.654, 11.489, 11.312], [6.123, 10.605, 10.032], [9.185, 10.605, 10.032], [4.592, 7.954, 10.032], [7.654, 7.954, 10.032], [3.062, 5.303, 10.032], [6.123, 5.303, 10.032], [1.531, 2.651, 10.032], [4.592, 2.651, 10.032], [0.0, -0.0, 10.032], [3.062, -0.0, 10.032], [9.184, 7.07, 8.748], [7.654, 9.721, 8.748], [7.654, 4.419, 8.748], [6.123, 7.07, 8.748], [6.123, 1.767, 8.748], [4.592, 4.419, 8.748], [4.592, -0.884, 8.748], [3.062, 1.767, 8.748], [10.715, 9.721, 8.748], [9.184, 12.373, 8.748], [7.654, 6.186, 7.644], [6.123, 8.838, 7.644], [6.123, 3.535, 7.644], [4.592, 6.186, 7.644], [4.592, 0.884, 7.644], [3.061, 3.535, 7.644], [10.715, 11.489, 7.644], [1.53, 0.884, 7.644], [9.184, 8.838, 7.644], [7.654, 11.489, 7.644], [10.714, 7.952, 5.5], [9.183, 10.604, 5.5], [9.183, 5.301, 5.5], [7.652, 7.952, 5.5], [7.652, 2.65, 5.5], [6.121, 5.301, 5.5], [6.122, -0.002, 5.5], [4.591, 2.65, 5.5], [12.244, 10.604, 5.5], [3.06, -0.002, 5.5], [14.912, 18.635, 23.812], [12.413, 14.316, 23.827], [17.524, 23.177, 23.809], [17.298, 17.456, 23.829], [14.666, 12.946, 23.797], [19.784, 21.765, 23.821], [14.838, 15.817, 23.606], [12.262, 11.394, 23.645], [17.343, 20.271, 23.669], [12.49, 17.155, 23.661], [9.957, 12.752, 23.657], [15.1, 21.545, 23.599], [13.197, 15.683, 26.052], [10.651, 11.275, 26.065], [15.742, 20.091, 26.059], [15.491, 14.359, 26.063], [12.935, 9.927, 26.06], [18.052, 18.785, 26.056], [15.622, 17.22, 26.066], [13.064, 12.805, 26.066], [18.166, 21.644, 26.063], [13.319, 18.548, 26.068], [10.77, 14.132, 26.062], [15.875, 22.965, 26.065], [13.99, 17.057, 28.383], [11.438, 12.638, 28.383], [16.541, 21.476, 28.383], [16.286, 15.732, 28.383], [13.734, 11.313, 28.383], [18.837, 20.151, 28.383], [16.413, 18.604, 28.383], [13.862, 14.185, 28.383], [18.964, 23.023, 28.383], [14.117, 19.93, 28.383], [11.566, 15.511, 28.383], [16.668, 24.348, 28.383], [14.815, 18.487, 30.69], [12.264, 14.068, 30.69], [17.366, 22.906, 30.69], [17.111, 17.162, 30.69], [14.56, 12.743, 30.69], [19.662, 21.581, 30.69], [14.688, 15.615, 30.69], [12.136, 11.196, 30.69], [17.239, 20.034, 30.69], [12.391, 16.941, 30.69], [9.84, 12.522, 30.69], [14.943, 21.36, 30.69]]}, "notes_on_the_results": {"warnings": ["By PET-MAD's energies of known phases, these two would react, by 0.07 eV an atom. This is their contact before any new phase has grown."]}, "run_times": ["search of a film's placings with PET-MAD (168 atoms): 55 s on 16 vCPUs (Intel Xeon).", "r²SCAN+rVV10 relaxation of a slab, 5 runs (48 to 168 atoms): 54 to 1,039 s each on 16 vCPUs (AMD EPYC, Intel Xeon)."]}